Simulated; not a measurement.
{"formula": "C21H30CuF6Sb", "space_group": "R3", "property": "Mössbauer parameters", "of": {"nucleus": "121Sb"}, "method": {"name": "r²SCAN+rVV10", "program": "dft", "known_error": "In our tests its isomer shifts missed 16 measured ones by 0.5 mm/s on average, and its quadrupole couplings missed 83 measured ones of various elements, three of them Sb's, by 10% in the median."}, "notes": ["The parameters are for atoms at rest. Velocities are for the γ ray of 37.13 keV. The coupling is eQVzz, for the ground level's tabulated quadrupole moment Q of −543 mb (Stone, IAEA, INDC(NDS)-0833, 2021).", "The isomer shift is against InSb, from the density at the nucleus by a straight line that is fitted to the measured shifts of 16 sites. In our tests that line put InSb itself at +0.47 mm/s, and not at zero. How well it ranks similar crystals hasn't been tested.", "Spin–orbit coupling is left out, which can move the gradients at and beside Sb. In our tests it moved some heavy elements' by next to nothing, and Bi's in Bi₂Se₃ by over half.", "The remaining notes are on the crystal's structure and ground state.", "r²SCAN+rVV10 puts Cu's and Ag's filled d levels too high, so such a compound's gap is typically 0.6 to 1.1 eV too narrow, and can close."], "structure": {"cell": {"a": 11.141, "c": 13.786}, "sites": [["Cu", "3a", 0, 0, -0.0012], ["C", "9b", 0.0014, 0.809, 0.0032], ["C", "9b", 0.0095, 0.7581, 0.1034], ["C", "9b", 0.0346, 0.4405, 0.7317], ["C", "9b", 0.0872, 0.6767, 0.085], ["C", "9b", 0.086, 0.2195, 0.9807], ["C", "9b", 0.0975, 0.5408, 0.8176], ["C", "9b", 0.2076, 0.4435, 0.0595], ["Sb", "3a", 0, 0, 0.7057], ["H", "9b", 0.0306, 0.341, 0.7359], ["H", "9b", 0.0526, 0.2245, 0.9077], ["H", "9b", 0.0444, 0.797, 0.4844], ["H", "9b", 0.031, 0.1283, 0.1657], ["H", "9b", 0.036, 0.5009, 0.8837], ["H", "9b", 0.0378, 0.5997, 0.0279], ["H", "9b", 0.1208, 0.7542, 0.8095], ["H", "9b", 0.1543, 0.0231, 0.4466], ["H", "9b", 0.1527, 0.7424, 0.6172], ["H", "9b", 0.1751, 0.0629, 0.3216], ["F", "9b", 0.0905, 0.9295, 0.6276], ["F", "9b", 0.1583, 0.0858, 0.7871]], "relaxed_in": "r²SCAN+rVV10", "starting_structure": "a measured one from the Crystallography Open Database"}, "values": {"sites": {"Sb": {"isomer_shift_mm_per_s": 9.94, "quadrupole_coupling_mm_per_s": 0.19, "Vzz_1e21_V_per_m2": -0.44, "asymmetry": 0, "Vzz_axis": "along c"}}}, "ground_state": {"method": "r²SCAN+rVV10", "program": "dft", "energy_above_hull_meV_per_atom": 118, "magnetic_order": "none"}, "notes_on_the_results": {"notes": ["By Löwdin's projections, Sb's valence shell holds 0.88 s and 1.47 p electrons, of which the p orbital along the axis of Vzz holds 0.49 electrons, and the two across it 0.49 each on average. These counts move charge from anions to cations, so they compare only between sites with like neighbours, and to about 0.03 electron. In our tests an imbalance of under 0.2 electron followed the gradient poorly. In a few test crystals an s electron was worth about −19 mm/s of shift, and a p electron +1.", "The remaining notes are on the crystal's structure and ground state.", "Its volume ends 5% smaller than in the measured structure from which it began. The calculation leaves out thermal and zero-point expansion."]}, "run_times": {"this_property": ["r²SCAN+rVV10 single point with electric field gradients (59 atoms, 81 k-points): 13 s on 16 vCPUs (AMD EPYC).", "r²SCAN+rVV10 single point (59 atoms, 81 k-points): 20 s on 16 vCPUs (AMD EPYC).", "Together these used 8.8 vCPU-minutes."]}}